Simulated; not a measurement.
{"formula": "Y2Mn2GeSiC", "space_group": "Cm", "property": "relaxed structure and formation energy", "method": {"name": "r²SCAN", "program": "dft", "known_error": "On magnetic metals in our tests, it missed measured formation enthalpies by 0.08 eV per atom and volumes by 2% on average. Its competing phases and elements may have used any of our builds. Put on one zero, their energies agreed within 0.13 meV per atom in nine of ten, but about one magnetic run in fifty ended in another state."}, "notes": ["A learned potential took the relaxation's first steps, and DFT finished it. No distortion of lower symmetry was looked for, except any that an order of spins or orbitals brings, so the crystal may be unstable against one.", "The hull is built from a list of measured and predicted phases of these elements, in the same method. Most of those were relaxed by a learned potential and then loosely by DFT, which in a few left the potential's cell as it was.", "In our tests the cohesive energies of 22 transition metals missed by 0.4 eV per atom on average, and a compound carries its elements' errors in proportion.", "The states at the Fermi level are averaged over about 0.1 eV.", "A label such as Y1 counts that element's sites, in the structure's order.", "Our list of phases has no other structure of this formula, so none was compared.", "r²SCAN can give a metal moments that are too large, or that the real one lacks, and can choose the wrong order."], "structure": {"cell": {"a": 10.914, "b": 3.882, "c": 7.019, "beta": 127.49}, "sites": [["Y", "2a", 0, 0, 0], ["Y", "2a", 0.1318, 0, 0.5764], ["Mn", "2a", 0.3636, 0, 0.1991], ["Mn", "2a", 0.7651, 0, 0.3668], ["Ge", "2a", 0.4249, 0, 0.6135], ["Si", "2a", 0.7113, 0, 0.9688], ["C", "2a", 0.565, 0, 0.2863]], "relaxed_in": "r²SCAN", "before_relaxation": {"source": "a calculated one from the Open Quantum Materials Database", "space_group": "Cm", "cell": {"a": 10.662, "b": 3.832, "c": 6.914, "beta": 126.98}, "sites": [["Y", "2a", 0, 0, 0], ["Y", "2a", 0.1323, 0, 0.5874], ["Mn", "2a", 0.3646, 0, 0.2065], ["Mn", "2a", 0.7624, 0, 0.3683], ["Ge", "2a", 0.4176, 0, 0.6027], ["Si", "2a", 0.7215, 0, 0.9928], ["C", "2a", 0.5638, 0, 0.2898]]}}, "values": {"formation_energy_eV_per_atom": -0.655, "energy_above_hull_meV_per_atom": 2, "cohesive_energy_eV_per_atom": 5.06, "band_gap_eV": 0.0, "states_at_fermi_level_per_eV_per_atom": 0.44, "unenhanced_sommerfeld_coefficient_mJ_per_K2_per_mol_of_atoms": 1.03, "density_g_per_cm3": 5.64, "volume_Å3_per_atom": 16.86, "magnetic_order": "ferrimagnetic", "kind_of_order_is_decided_in_this_method": true, "net_moment_μB_per_formula_unit": 0.09, "dimensions_of_bonding": 3, "is_polar": true, "nearest_neighbours_Å": {"Mn–C": 1.89, "Mn–Si": 2.42, "Mn–Ge": 2.48, "Y–C": 2.56}, "neighbours": {"Y1": "2 C at 2.56 Å (98° apart), 2 Ge at 3.02 Å, 3 Si (1 at 3.02 and 2 at 3.12 Å), 5 Mn (2 at 3.11, 2 at 3.24 and 1 at 3.31 Å) and 1 Y at 3.37 Å", "Y2": "2 C at 2.58 Å (98° apart), 2 Si at 3.03 Å, 3 Ge (1 at 3.05 and 2 at 3.11 Å), 5 Mn (2 at 3.15, 2 at 3.26 and 1 at 3.32 Å) and 1 Y at 3.37 Å", "Mn1": "1 C at 1.89 Å, 2 Si at 2.42 Å, 1 Ge at 2.56 Å, 2 Mn at 2.80 Å and 5 Y (2 at 3.15, 2 at 3.24 and 1 at 3.31 Å)", "Mn2": "1 C at 1.89 Å, 2 Ge at 2.48 Å, 1 Si at 2.48 Å, 2 Mn at 2.80 Å and 5 Y (2 at 3.11, 2 at 3.26 and 1 at 3.32 Å)", "Ge": "3 Mn (2 at 2.48 and 1 at 2.56 Å), 1 Si at 2.55 Å and 5 Y (2 at 3.02, 1 at 3.05 and 2 at 3.11 Å)", "Si": "3 Mn (2 at 2.42 and 1 at 2.48 Å), 1 Ge at 2.55 Å and 5 Y (1 at 3.02, 2 at 3.03 and 2 at 3.12 Å)", "C": "2 Mn at 1.89 Å (179° apart) and 4 Y (2 at 2.56 and 2 at 2.58 Å) [CMn₂Y₄ octahedron, angles 82 to 98°]"}, "shortest_distances_of_other_pairs_Å": {"Ge–Ge": 3.88, "Si–Si": 3.88}, "lowest_mixture_of_other_formulas": [{"formula": "Y2Mn2Ge2C", "space_group": "C2/m", "share_of_atoms": 0.5, "formation_energy_eV_per_atom": -0.66, "structure_is_from": "Alexandria"}, {"formula": "Y2Mn2Si2C", "space_group": "C2/m", "share_of_atoms": 0.5, "formation_energy_eV_per_atom": -0.654, "structure_is_from": "OQMD"}], "energy_above_that_mixture_meV_per_atom": 2}, "notes_on_the_results": {"notes": ["The formation energy is relative to hcp Y (ferromagnetic in r²SCAN, unlike the real metal; the moments lower that metal by about 40 meV per Y atom), antiferromagnetic δ-Mn (lower in r²SCAN than its usual form), diamond Ge, diamond Si and graphite."]}, "run_times": {"relaxation_and_ground_state": ["The learned potential PET-OMat, first guess at the structure, which DFT may not use (7 atoms): 9 s on 4 vCPUs (AMD EPYC).", "r²SCAN single point, 5 runs (7 atoms): from 14 s (80 k-points, spin-polarised) to 29 s (360 k-points, spin-polarised, light settings) on 4 vCPUs (AMD EPYC), summing to 1.7 min.", "r²SCAN single point, 28 runs (spin-polarised): from 7 s (7 atoms, 360 k-points, light settings) to 41 s (14 atoms, 210 k-points, light settings) on 16 vCPUs (AMD EPYC), summing to 8.9 min.", "r²SCAN relaxation, 7 runs (spin-polarised): from 16 s (7 atoms, 360 k-points, 7 steps) to 61 s (14 atoms, 180 k-points, 7 steps) on 16 vCPUs (AMD EPYC), summing to 4.1 min.", "r²SCAN single point with band energies (7 atoms, 756 k-points, bands at 482 k-points, spin-polarised): 27 s on 16 vCPUs (AMD EPYC).", "Together these used 3.7 vCPU-hours."]}}